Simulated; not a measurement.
{"formula": "CsK4Br5", "space_group": "Immm", "property": "orbital make-up of the electronic states", "method": {"name": "r²SCAN+rVV10, with Löwdin's projections of the states", "program": "our DFT code", "known_error": "In our tests on 61 crystals, our DFT code and VASP agreed within 0.05 eV on a centre and 1 point on a share nine times in ten, but another choice of orbitals often changes a share by 10 to 60% of itself, and typically moves a centre by 0.1 eV, or by 0.3 for an early metal's d and 0.7 for a metal's p."}, "notes": ["Our DFT code projects the states on free atoms' orbitals, made orthogonal by Löwdin's method, and our own script averages over energy, so counts and shares are approximate.", "A shell's centre is the mean energy of the middle 80% of its filled states, over all its element's atoms, and its marks are the means around their 10% and 90% points. Its count includes its share of the bonds, so a formally empty shell has one too.", "Energies are from the valence-band top, and states are counted down to −17 eV. A shell may have gaps between its marks, so its centre is a mean and needn't be a level. Weight in a distant band can pull a mark far out, and the centre too.", "The shares of the highest filled and the lowest empty state are means over any states that are degenerate with them. Those within 0.3 eV can differ, since a flatter band nearby can outweigh that state.", "The empty d shell of Cs isn't projected on, so the other atoms' shares take in part of that weight.", "These states are calculated without spin–orbit coupling, which would split Br 4p and Cs 5p.", "The remaining notes are on the crystal's structure and ground state.", "The gap of a halide in r²SCAN+rVV10 is typically 25 to 35% too narrow, by our tests."], "caution": "Some of these results are doubtful; see the notes after them.", "values": {"filled_shells": {"Cs 5p": {"electrons_per_atom": 6.0, "centre_eV": -6.14, "lower_mark_eV": -6.3, "upper_mark_eV": -5.8}, "K 3p": {"electrons_per_atom": 6.0, "centre_eV": -11.55, "lower_mark_eV": -11.8, "upper_mark_eV": -11.4}, "Br 4p": {"electrons_per_atom": 5.8, "centre_eV": -0.47, "lower_mark_eV": -0.9, "upper_mark_eV": -0.2}}, "shares_within_0.3_eV_of_the_valence_band_top_percent": {"Br 4p": 97, "the rest": 3}, "shares_within_0.3_eV_of_the_conduction_band_bottom_percent": {"Br 4p": 2, "the rest": 98}, "shares_of_the_highest_filled_state_percent": {"Br 4p": 98, "the rest": 2}, "shares_of_the_lowest_empty_state_percent": {"the rest": 100}}, "structure": {"cell": {"a": 4.691, "b": 6.745, "c": 23.736}, "sites": [["Cs", "2a", 0, 0, 0], ["K", "4i", 0, 0, 0.2056], ["K", "4i", 0, 0, 0.398], ["Br", "2d", 0.5, 0, 0.5], ["Br", "4j", 0.5, 0, 0.1116], ["Br", "4j", 0.5, 0, 0.302]], "relaxed_in": "r²SCAN+rVV10", "starting_structure": "a calculated one from the Alexandria database"}, "ground_state": {"method": "r²SCAN+rVV10", "program": "our DFT code", "energy_above_hull_meV_per_atom": 24, "magnetic_order": "none"}, "notes_on_the_results": {"notes": ["The highest energy at which Cs 5p holds most of the states is −5.97 eV, and the next band begins 4.75 eV above that. The highest energy at which K 3p holds most of the states is −11.27 eV, and the next band begins 4.90 eV above that.", "The rest of the states lies in shells that aren't named, such as most elements' outer s, or in no orbital, as between the atoms. At the conduction-band bottom it is so large that the named shells are a poor description. Most metals' empty p shells aren't projected on, so their neighbours' counts and shares take in part of that weight."]}, "run_times": {"this_property": ["Our DFT code, r²SCAN+rVV10 single point with density of states (10 atoms, 6×6×6 k-mesh, 12×12×12 k-mesh for the density of states): 57 s on 16 vCPUs (Intel Xeon)."]}}